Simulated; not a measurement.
{"formula": "C", "crystal": "diamond", "space_group": "Fd-3m", "property": "how much a point defect lowers the lattice thermal conductivity", "of": {"defect": "Pt on C's site", "site": "8a (0.125, 0.125, 0.125)", "charge": -1, "unpaired_electrons": 3, "guest's_distance_from_that_site_in_r²SCAN_Å": 0.0, "masses_amu": {"Pt": 195.1, "C": 12.0}, "1e20_per_cm3_as_percent_of_the_atoms": 0.056}, "series": ["Defects on C's site in diamond, at a charge of −1, as scatterers of heat", "Pt on C's site in diamond, at each charge, as a scatterer of heat", "Pt on C's site in different crystals, at a charge of −1, as a scatterer of heat"], "method": {"programs": "VASP 6.6.1 for the forces, phono3py 4.13 for three-phonon scattering and the Boltzmann equation, FourPhonon 1.3 for four-phonon scattering, and our own scripts for the sum over the three lowest branches, isotope scattering (by Tamura's formula), relaxations, force constants and T-matrix", "steps": ["The defect's spin and starting structure were taken from a separate search of ours in VASP, among several structures. By that search's energies in r²SCAN, set against HSE06's band edges, this is its stable charge for Fermi levels from 3.77 to 5.3 eV above the valence-band top, in a gap of 5.3 eV.", "It was relaxed in r²SCAN in supercells of 64 and 216 sites, and from r²SCAN's structure in HSE06 and in PBEsol in 64, each at that method's own lattice constants, in a uniform background charge, with its spin held. Since one k-point can distort a defect in the small supercell, r²SCAN relaxed it there with 4 symmetric ones, and the force that one alone then leaves was taken out of the other two methods' relaxations. Its distances and stretching constants are given for the large supercell in r²SCAN, and for the small one in the other two. ", "In each of those, force constants were calculated for the guest and its first neighbours, and for any far-moved or spin-bearing atoms and their neighbours, by moves of ±0.02 Å, with symmetry used for equivalent atoms. In r²SCAN's small supercell that was done for the nearest 17 atoms, out to about the second neighbours, and every method takes the outer ones' part from there. HSE06 and PBEsol take the change from the small supercell to the large one from r²SCAN. Further out, to about 7 Å, the change in the force constants comes from the defect's strain and the pure crystal's third-order constants.", "Each phonon's rate of scattering is the T-matrix's, which holds to all orders for one defect in an endless crystal (after Mingo and others, 2010). It's averaged over the defect's orientations, multiplied by the concentration, and added to the phonon's other rates. A rate that is given for a frequency is a weighted mean over the phonons within about 12% of it, each scaled to it as the fourth power (or within about 20% and as the square, for the pure crystal's). So near a sharp resonance it can be far from the rate at that very frequency. Mass and bonds interfere, so their separate parts don't add up to the whole. A resonance here is a frequency at which one scattering channel's phase shift rises through an odd multiple of π/2, where that channel scatters as strongly as it can. It may be sharp or very broad, and is counted only if the shift goes on by at least 0.1π before it falls back. The shifts are found with the crystal's spectrum smoothed over about 0.2% of its highest frequency, so a resonance that needs a sharper feature of that spectrum, such as a flat band's edge, isn't counted. In 200 tests on coarser grids of frequencies and wavevectors, 96% gave the same result within 3%. In the others the lowest resonance moved by up to 60%, or was found on only one grid.", "The pure crystal was relaxed in each method, at 0 K and with no thermal expansion. HSE06's was relaxed in r²SCAN with the hybrid's change in the forces and stress added, as found in a supercell of 64 atoms.", "Its harmonic force constants come from moving each atom by ±0.02 Å, in r²SCAN in a supercell of 216 atoms. HSE06's and PBEsol's are those, plus the method's own difference from r²SCAN in 64 atoms. Each supercell has one k-point, away from Γ, and a cutoff of 420 eV.", "Its third- and fourth-order constants were fitted to the forces in small, randomly shaken supercells, in r²SCAN and in PBEsol. HSE06 has no fit of its own. It takes r²SCAN's, with the third order multiplied by 1.06, the ratio of the two methods' cubic forces in one shaken supercell.", "The conductivity is the lattice's alone, with three-phonon, four-phonon and natural isotope scattering, and is a mean over directions unless one is named. Relaxation times were summed over a mesh of 29,791 wavevectors, except in the three lowest branches, which our own script summed over 6,000 distinct ones that crowd towards Γ. There the three- and four-phonon rates are interpolated, with the three-phonon ones near Γ calculated on meshes two and four times as fine. For longer waves than were calculated, both are taken to fall as the square of the frequency. What the full solution of the Boltzmann equation adds to the relaxation times' result was taken from a mesh of 9,261 wavevectors, and the tunnelling between branches was added."], "known_error": "This method missed our pass mark against measurements at 300 K. For 11 impurities that give few free carriers, r²SCAN's added thermal resistivity is typically off by a factor of 1.6, either way, where the mark was 1.5. The worst three are off by 2.5 to 3, and the conductivity itself typically by 22%. Of 21 pairs of their samples that differ clearly, 15 are in the right order. A twelfth impurity gave no result. It's much worse for dopants that give free carriers. For five in Si, 3C-SiC and GaN, the measured added resistivity is typically four times r²SCAN's, and can be far more, probably because the carriers' own scattering is left out. So these values aren't those of a crystal with that many free carriers. The change in the force constants is cut off beyond the nearest atoms, in every method alike. Against r²SCAN's own forces for a frozen sound wave, on ten dopants, that put the bonds' part of the scattering off by about 10% in the middle of the acoustic band, and by a typical factor of 1.5 (2.7 at worst) at the lowest frequencies tested, either way. Against published calculations of 12 defects, r²SCAN's added resistivity is within 40% for nine. For three shallow dopants it's about two to four times smaller than theirs, which we haven't explained."}, "results": {"r²SCAN": {"mean_conductivity_at_300_K_without_free_carriers_W_per_m_K": {"pure": 2250, "1e17 per cm³": 2220, "1e18 per cm³": 2060, "1e19 per cm³": 1410, "1e20 per cm³": 438, "1e21 per cm³": 85.6}, "defects_per_cm3_that_lower_it_by": {"a tenth": 1.2e+18, "half": 1.8e+19}, "with_1e20_defects_per_cm3": {"fall_at_300_K_percent": 81, "added_thermal_resistivity_at_300_K_m_K_per_kW": 1.8, "conductivity_at_300_K_with_part_of_the_scattering_W_per_m_K": {"the change of mass alone": 487, "the change of the bonds alone": 816}, "other_conductivities_W_per_m_K": {"at 200 K": {"pure": 4770, "with_defects": 462}, "at 400 K": {"pure": 1540, "with_defects": 431}, "at 600 K": {"pure": 964, "with_defects": 393}, "with boundaries that limit free paths to 20 nm, at 300 K": {"pure": 77.9, "with_defects": 62.0}, "with boundaries that limit free paths to 100 nm, at 300 K": {"pure": 314, "with_defects": 167}, "with boundaries that limit free paths to 1000 nm, at 300 K": {"pure": 1220, "with_defects": 312}}, "below_which_half_of_the_heat_is_carried_by_relaxation_times_at_300_K": {"frequency_THz": {"pure": 14}, "free_path_nm": {"pure": 500}}, "mean_scattering_rates_of_phonons_at_300_K_per_ns": {"4 THz": {"by_the_defects": 160, "by_their_mass_alone": 33, "by_their_bonds_alone": 0.2, "in_the_pure_crystal": 4.3}, "6 THz": {"by_the_defects": 140, "by_their_mass_alone": 1600, "by_their_bonds_alone": 1.1, "in_the_pure_crystal": 8.7}, "8 THz": {"by_the_defects": 48, "by_their_mass_alone": 210, "by_their_bonds_alone": 3.8, "in_the_pure_crystal": 13}, "12 THz": {"by_the_defects": 48, "by_their_mass_alone": 73, "by_their_bonds_alone": 41, "in_the_pure_crystal": 19}, "16 THz": {"by_the_defects": 110, "by_their_mass_alone": 53, "by_their_bonds_alone": 190, "in_the_pure_crystal": 21}, "24 THz": {"by_the_defects": 120, "by_their_mass_alone": 76, "by_their_bonds_alone": 110, "in_the_pure_crystal": 40}}}, "lowest_resonance": {"frequency_THz": 4.7}, "the_guest's_neighbours": [{"to": "4 C", "distance_Å": 1.88, "stretching_constant_eV_per_Å2": 26.3}], "C's_neighbours_in_the_pure_crystal": [{"to": "4 C", "distance_Å": 1.54, "stretching_constant_eV_per_Å2": 13.8}], "principal_stiffnesses_against_moving_that_atom_alone_eV_per_Å2": {"Pt": [44.5, 44.5, 44.5], "C in the pure crystal": [46.2, 46.2, 46.2]}}, "HSE06": {"mean_conductivity_at_300_K_without_free_carriers_W_per_m_K": {"pure": 2510, "1e17 per cm³": 2470, "1e18 per cm³": 2280, "1e19 per cm³": 1540, "1e20 per cm³": 471, "1e21 per cm³": 91.3}, "defects_per_cm3_that_lower_it_by": {"a tenth": 1.1e+18, "half": 1.7e+19}, "with_1e20_defects_per_cm3": {"fall_at_300_K_percent": 81, "added_thermal_resistivity_at_300_K_m_K_per_kW": 1.7, "conductivity_at_300_K_with_part_of_the_scattering_W_per_m_K": {"the change of mass alone": 510, "the change of the bonds alone": 926}, "other_conductivities_W_per_m_K": {"at 200 K": {"pure": 5440, "with_defects": 495}, "at 400 K": {"pure": 1700, "with_defects": 467}, "at 600 K": {"pure": 1060, "with_defects": 429}, "with boundaries that limit free paths to 20 nm, at 300 K": {"pure": 79.3, "with_defects": 63.6}, "with boundaries that limit free paths to 100 nm, at 300 K": {"pure": 323, "with_defects": 174}, "with boundaries that limit free paths to 1000 nm, at 300 K": {"pure": 1300, "with_defects": 330}}, "below_which_half_of_the_heat_is_carried_by_relaxation_times_at_300_K": {"frequency_THz": {"pure": 14}, "free_path_nm": {"pure": 580}}, "mean_scattering_rates_of_phonons_at_300_K_per_ns": {"4 THz": {"by_the_defects": 150, "by_their_mass_alone": 30, "by_their_bonds_alone": 0.2, "in_the_pure_crystal": 3.3}, "6 THz": {"by_the_defects": 140, "by_their_mass_alone": 1600, "by_their_bonds_alone": 1.0, "in_the_pure_crystal": 6.9}, "8 THz": {"by_the_defects": 47, "by_their_mass_alone": 230, "by_their_bonds_alone": 3.7, "in_the_pure_crystal": 11}, "12 THz": {"by_the_defects": 46, "by_their_mass_alone": 76, "by_their_bonds_alone": 40, "in_the_pure_crystal": 17}, "16 THz": {"by_the_defects": 110, "by_their_mass_alone": 55, "by_their_bonds_alone": 190, "in_the_pure_crystal": 19}, "24 THz": {"by_the_defects": 120, "by_their_mass_alone": 75, "by_their_bonds_alone": 110, "in_the_pure_crystal": 38}}}, "lowest_resonance": {"frequency_THz": 4.7}, "the_guest's_neighbours": [{"to": "4 C", "distance_Å": 1.87, "stretching_constant_eV_per_Å2": 28.9}], "C's_neighbours_in_the_pure_crystal": [{"to": "4 C", "distance_Å": 1.53, "stretching_constant_eV_per_Å2": 15.6}], "principal_stiffnesses_against_moving_that_atom_alone_eV_per_Å2": {"Pt": [46.0, 46.3, 46.3], "C in the pure crystal": [48.9, 48.9, 48.9]}}, "PBEsol": {"mean_conductivity_at_300_K_without_free_carriers_W_per_m_K": {"pure": 2220, "1e17 per cm³": 2190, "1e18 per cm³": 2030, "1e19 per cm³": 1400, "1e20 per cm³": 442, "1e21 per cm³": 86.0}, "defects_per_cm3_that_lower_it_by": {"a tenth": 1.2e+18, "half": 1.9e+19}, "with_1e20_defects_per_cm3": {"fall_at_300_K_percent": 80, "added_thermal_resistivity_at_300_K_m_K_per_kW": 1.8, "conductivity_at_300_K_with_part_of_the_scattering_W_per_m_K": {"the change of mass alone": 486, "the change of the bonds alone": 823}, "other_conductivities_W_per_m_K": {"at 200 K": {"pure": 4770, "with_defects": 469}, "at 400 K": {"pure": 1510, "with_defects": 433}, "at 600 K": {"pure": 934, "with_defects": 391}, "with boundaries that limit free paths to 20 nm, at 300 K": {"pure": 79.5, "with_defects": 63.5}, "with boundaries that limit free paths to 100 nm, at 300 K": {"pure": 319, "with_defects": 171}, "with boundaries that limit free paths to 1000 nm, at 300 K": {"pure": 1210, "with_defects": 318}}, "below_which_half_of_the_heat_is_carried_by_relaxation_times_at_300_K": {"frequency_THz": {"pure": 14}, "free_path_nm": {"pure": 490}}, "mean_scattering_rates_of_phonons_at_300_K_per_ns": {"4 THz": {"by_the_defects": 270, "by_their_mass_alone": 38, "by_their_bonds_alone": 0.22, "in_the_pure_crystal": 4.1}, "6 THz": {"by_the_defects": 110, "by_their_mass_alone": 1500, "by_their_bonds_alone": 1.2, "in_the_pure_crystal": 8.2}, "8 THz": {"by_the_defects": 44, "by_their_mass_alone": 190, "by_their_bonds_alone": 4.2, "in_the_pure_crystal": 13}, "12 THz": {"by_the_defects": 48, "by_their_mass_alone": 69, "by_their_bonds_alone": 55, "in_the_pure_crystal": 19}, "16 THz": {"by_the_defects": 120, "by_their_mass_alone": 54, "by_their_bonds_alone": 170, "in_the_pure_crystal": 22}, "24 THz": {"by_the_defects": 120, "by_their_mass_alone": 80, "by_their_bonds_alone": 110, "in_the_pure_crystal": 42}}}, "lowest_resonance": {"frequency_THz": 4.5}, "the_guest's_neighbours": [{"to": "4 C", "distance_Å": 1.87, "stretching_constant_eV_per_Å2": 27.7}], "C's_neighbours_in_the_pure_crystal": [{"to": "4 C", "distance_Å": 1.54, "stretching_constant_eV_per_Å2": 14.2}], "principal_stiffnesses_against_moving_that_atom_alone_eV_per_Å2": {"Pt": [44.1, 44.1, 44.1], "C in the pure crystal": [45.1, 45.1, 45.1]}}}, "agreement": "At 300 K, 1e20 of these defects per cm³ lower the mean conductivity by 81% in r²SCAN, 81% in HSE06 and 80% in PBEsol. So the methods agree closely on the added resistivity, whose largest value is 1.07 times the smallest. Beside that of the C that it replaces, the guest's mean stiffness is 4% lower in r²SCAN, 5% lower in HSE06 and 2% lower in PBEsol. In every method the change of mass alone scatters more than that of the bonds. The lowest resonance is at 4.7 THz in r²SCAN, 4.7 THz in HSE06 and 4.5 THz in PBEsol.", "structure": {"host": {"cell_in_Å": {"r²SCAN": {"a": 3.561}, "HSE06": {"a": 3.543}, "PBEsol": {"a": 3.555}}, "sites_in_r²SCAN": [["C", "8a", 0.125, 0.125, 0.125]], "origin_choice": 2, "starting_structure": "a measured one from the Crystallography Open Database"}, "the_guest's_place_in_r²SCAN_as_fractions_of_the_cell": [0.125, 0.125, 0.125], "nearby_atoms_in_r²SCAN_in_Å_from_the_guest_with_x_along_a_and_y_in_the_plane_of_a_and_b": [["Pt", 0.0, 0.0, 0.0], ["C", 1.09, -1.09, 1.09], ["C", 1.09, 1.09, -1.09], ["C", -1.08, 1.08, 1.08], ["C", -1.09, -1.09, -1.09], ["C", -0.02, 1.83, 1.83], ["C", -1.83, 0.02, 1.83], ["C", -1.83, 1.83, 0.02], ["C", -0.02, -1.83, -1.83], ["C", -1.83, -1.83, -0.03], ["C", 1.83, 1.83, -0.03], ["C", 1.83, 0.02, -1.83], ["C", 0.03, 1.83, -1.83], ["C", -1.83, -0.03, -1.83], ["C", 0.03, -1.83, 1.83], ["C", 1.83, -1.83, 0.02], ["C", 1.83, -0.03, 1.83]]}, "notes": {"on all the methods": ["These values are for this defect alone, spread at random, with no clusters or precipitates. The higher concentrations may be far more than the crystal can dissolve.", "A charged defect comes with free carriers or with other defects that balance its charge, and their own scattering is left out, as is any heat that carriers conduct. For a shallow dopant, the free carriers can scatter more than the dopant does.", "Scattering by the defect's spin, or by its hopping between equivalent distortions, is left out.", "In r²SCAN the defect has less symmetry in the small supercell than in the large one. So where HSE06 and PBEsol split neighbours or stiffnesses that are alike in r²SCAN, that's probably their small supercell's doing.", "Spin–orbit coupling is left out.", "In r²SCAN, the added resistivity at 1e20 per cm³ changes by 0.99% without the finest mesh of wavevectors, by relaxation times, and by 2.2% if the second neighbours' own force constants come from the strain alone.", "In the small supercell, one k-point leaves a force of up to 0.35 eV/Å in r²SCAN on the structure that was relaxed with several. So the defect feels its periodic images strongly there, and the other methods' differences from r²SCAN are less sure.", "The pure crystal's own force constants and scattering rates were calculated once beforehand, in 65 core-hours, which the runs below leave out.", "VASP prints its BRMIX warning once in a charged cell's first, rough run, since that starts from neutral atoms' density. That one is harmless."]}, "run_times": ["r²SCAN relaxation in VASP, 2 runs (64 to 216 atoms): 300 to 630 s each on 32 vCPUs (AMD EPYC).", "r²SCAN relaxation in VASP (64 atoms): 46 s on 16 vCPUs (AMD EPYC).", "r²SCAN force constants in VASP (64 atoms): 828 s on 16 vCPUs (Intel Xeon).", "the change in the force constants, and the supercell's stability, 4 runs: 2 s each on 4 vCPUs (AMD EPYC, Intel Xeon).", "r²SCAN force constants in VASP, 2 runs (216 atoms): 766 to 1,468 s each on 32 vCPUs (AMD EPYC, Intel Xeon).", "the T-matrix, and the Boltzmann equation in phono3py, 3 runs: 285 to 502 s each on 16 vCPUs (Intel Xeon).", "the scattering's phase shifts, for any resonances, 3 runs: 79 to 103 s each on 16 vCPUs (AMD EPYC, Intel Xeon).", "HSE06 relaxation in VASP (64 atoms): 420 s on 16 vCPUs (AMD EPYC).", "HSE06 single point, with the orbitals' phases, in VASP (64 atoms): 143 s on 16 vCPUs (AMD EPYC).", "HSE06 force constants in VASP (64 atoms): 1,852 s on 16 vCPUs (AMD EPYC).", "PBEsol relaxation in VASP (64 atoms): 54 s on 16 vCPUs (AMD EPYC).", "PBEsol force constants in VASP (64 atoms): 293 s on 16 vCPUs (AMD EPYC)."]}